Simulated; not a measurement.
{"formula": "ZrCo", "space_group": "Pm-3m", "property": "plasma frequency and Fermi velocity", "method": {"name": "r²SCAN", "program": "The DFT code and BoltzTraP2 26.3.1", "known_error": "In our tests on 28 metals, its plasma frequencies missed the measured ones by 13% in the median and were mostly too high, most of all in the magnets Fe and FeSn, at 1.7 and 2.6 times the measured."}, "notes": ["BoltzTraP2 interpolated the bands from 888 irreducible k-points. The sums over the Fermi surface are at 300 K, without spin–orbit coupling. The plasma frequency is Drude's, unscreened. All electrons are taken to have one mean free path λ, which isn't calculated. Correlations that make electrons heavier are left out.", "These are the figures of the magnetic order that is given, and can change much with that order.", "The remaining notes are on the crystal's structure and ground state.", "r²SCAN can give a metal moments that are too large, or that the real one lacks, and can choose the wrong order."], "caution": "The crystal's structure or ground state is in some doubt; see the notes after the results.", "structure": {"cell": {"a": 3.209}, "sites": [["Zr", "1a", 0, 0, 0], ["Co", "1b", 0.5, 0.5, 0.5]], "relaxed_in": "r²SCAN", "starting_structure": "a calculated one from the Alexandria database"}, "values": {"plasma_frequency_eV": 5.11, "rms_fermi_velocity_1e5_m_per_s": 5.62, "resistivity_times_mean_free_path_1e-16_ohm_m2": 10.9, "spin_polarisation_of_current_percent": 44}, "ground_state": {"method": "r²SCAN", "program": "dft", "energy_above_hull_meV_per_atom": 0, "magnetic_order": "ferromagnetic", "kind_of_order_is_decided_in_this_method": false}, "notes_on_the_results": {"notes": ["The mean plasma frequency is 4.34 eV for the majority spin and 2.69 eV for the minority spin, which add in squares. In these sums the two spins have 0.41 and 0.12 states per eV and atom, with root-mean-square velocities of 5.41 and 6.29 × 10⁵ m/s. With one relaxation time, the current's spin polarisation is 44%, in favour of the majority spin.", "The remaining notes are on the crystal's structure and ground state.", "The crystal's relaxation began in space group Cmcm with 8 atoms in the primitive cell, and ended within 0.03 Å of the higher symmetry of space group Pm-3m.", "The magnetic order is undecided, since an order that lay near or below parallel spins in rougher runs has no final run on this structure."]}, "run_times": {"this_property": ["r²SCAN single point with band energies, 3 runs (2 atoms, 6,292 k-points, spin-polarised): from 35 s (bands at 336 k-points) to 84 s (bands at 320 k-points) on 4 vCPUs (Intel Xeon), summing to 2.8 min.", "BoltzTraP2, band interpolation and Boltzmann transport, 2 runs (2 atoms, 5 bands): 13 s (336 irreducible k-points) and 19 s (888 irreducible k-points) on 4 vCPUs (AMD EPYC).", "Together these used 13 vCPU-minutes."]}}